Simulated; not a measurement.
{"formula": "CsTa3O6(SeO3)2", "space_group": "P-3m1", "property": "relaxed structure and ground state", "method": {"name": "LAK", "program": "VASP 6.6.1", "in_general": "The crystal is relaxed with density functional theory in VASP, a plane-wave PAW code, using LAK, a meta-GGA functional, with spin. DFT starts from a learned potential's guess (PET-MAD or PET-OMat) where that lies near the starting structure, and from the starting structure too where the guess goes far. A few collinear magnetic orders are tried wherever a moment survives, and the relaxation keeps the starting symmetry unless such an order lowers it. All this is at 0 K, for perfectly ordered crystals, without zero-point energy, spin–orbit coupling, a Hubbard U or long-range dispersion forces. VASP gives the energies, forces and stresses, and our own optimiser moves the atoms and the cell, with the stress corrected for the finite cutoff."}, "structure": {"cell": {"a": 5.575, "c": 10.571}, "sites": [["Cs", "1a", 0, 0, 0], ["Ta", "1b", 0, 0, 0.5], ["Ta", "2d", "1/3", "2/3", 0.2998], ["Se", "2d", "1/3", "2/3", 0.7541], ["O", "6i", 0.1658, 0.8342, 0.3905], ["O", "6i", 0.4926, 0.5074, 0.8275]], "relaxed_in": "LAK", "starting_structure": "a measured one from the Crystallography Open Database", "before_relaxation": {"space_group": "P-3m1", "cell": {"a": 5.515, "c": 10.571}, "sites": [["Cs", "1a", 0, 0, 0], ["Ta", "1b", 0, 0, 0.5], ["Ta", "2d", "1/3", "2/3", 0.3004], ["Se", "2d", "1/3", "2/3", 0.7527], ["O", "6i", 0.166, 0.834, 0.3913], ["O", "6i", 0.4934, 0.5066, 0.8253]]}}, "values": {"volume_Å3_per_atom": 15.81, "density_g_per_cm3": 5.98, "formation_energy_eV_per_atom": -2.398, "band_gap_eV": 3.32, "least_direct_gap_eV": 3.32, "magnetic_order": "none"}, "measured": ["Measured at an unlisted temperature: a = 5.515 Å and c = 10.571 Å (Cao et al., Inorganic Chemistry, 2015; COD 4343180). The relaxed volume is 2.2% larger. In the measured cell, the relaxed fractional coordinates put every atom within 0.03 Å of its measured place."], "notes_on_the_results": {"notes": ["Relaxed CsTa₃O₆(SeO₃)₂: space group P-3m1, 18 atoms in the primitive cell, 15.81 Å³ per atom, 5.98 g/cm³", "Neighbours: Cs has 12 O at 3.33 Å. Ta1 has 6 O at 1.98 Å [TaO₆ octahedron]. Ta2 has 6 O (3 at 1.88 and 3 at 2.15 Å) [TaO₆ octahedron, uneven bonds, angles 85 to 96°]. Se has 3 O at 1.72 Å [SeO₃ trigonal pyramid]. O1 has 2 Ta at 1.88 and 1.98 Å (175° apart). O2 has 1 Se at 1.72 Å, 1 Ta at 2.15 Å (Se–O–Ta 115°) and 2 Cs at 3.33 Å. The shortest Ta–Ta distance is 3.85 Å.", "Formation energy: −2.398 eV per atom, from bcc Cs (space group Im-3m), bcc Ta (space group Im-3m), trigonal Se (space group P3_121) and O₂ molecules.", "Magnetism: no moments survive from a start with parallel spins.", "Band gap (LAK): 3.32 eV, direct, at Γ."]}, "run_times": {"this_calculation": ["VASP, LAK single point, 2 runs (18 atoms): 5.0 min (81 k-points) and 6.2 min (36 k-points, spin-polarised, light settings) on 4 vCPUs (AMD EPYC).", "The learned potential PET-OMat, finite-difference Hessian to precondition DFT's relaxation (18 atoms): 11 s on 4 vCPUs (Intel Xeon).", "VASP, LAK relaxation (18 atoms, 36 k-points, 4 steps): 6.4 min on 16 vCPUs (Intel Xeon).", "VASP, LAK single point with band energies (18 atoms, 36 k-points, bands at 54 k-points): 13 min on 4 vCPUs (AMD EPYC).", "Together these used 3.3 vCPU-hours."]}}